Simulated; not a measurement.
{"formula": "Rb2AgFeBr6", "space_group": "Fm-3m", "property": "effective masses", "method": {"name": "r²SCAN+U+rVV10 without spin–orbit coupling or phonons, as the bare bands' conductivity masses, averaged over each edge's carriers at 300 K", "program": "The DFT code and BoltzTraP2 26.3.1", "known_error": "We have no test on magnets, whose masses depend strongly on the functional and the U."}, "notes": ["The distance to the next band is the least at one k-point, among the states within 0.1 eV of the edge.", "The masses are averaged over magnetic domains.", "The moments are held in their order, which a real crystal may have lost at 300 K. Another order, even of nearly the same energy, can halve or double a heavy mass.", "These masses can depend strongly on the U, and with the same U two codes differed by a quarter in one of our tests. Real carriers in such a crystal may hop as small polarons, which are left out.", "The remaining notes are on the crystal's structure and ground state.", "In our tests on five chlorides and bromides, the gap in r²SCAN with a U was up to 1.5 eV too narrow.", "r²SCAN+U+rVV10 can choose the wrong magnetic order, or give one to a crystal that really has none."], "caution": "Some of these results are doubtful; see the notes after them.", "values": {"electron_mass_mₑ": 0.96, "electron_density_of_states_mass_mₑ": 1.5, "effective_density_of_conduction_states_at_300_K_per_cm3": 4.8e+19, "distance_to_the_next_conduction_band_of_its_spin_eV": 0.2, "hole_mass_mₑ": 0.56, "hole_density_of_states_mass_mₑ": 1.3, "effective_density_of_valence_states_at_300_K_per_cm3": 3.7e+19, "distance_to_the_next_valence_band_of_its_spin_eV": 0.73}, "structure": {"cell": {"a": 10.627}, "sites": [["Rb", "8c", 0.25, 0.25, 0.25], ["Ag", "4a", 0, 0, 0], ["Fe", "4b", 0.5, 0.5, 0.5], ["Br", "24e", 0.2596, 0, 0]], "relaxed_in": "r²SCAN+U+rVV10 (U = 2.5 eV on Fe)", "starting_structure": "a calculated one from the Alexandria database"}, "ground_state": {"method": "r²SCAN+U+rVV10", "program": "dft", "energy_above_hull_meV_per_atom": 6, "magnetic_order": "antiferromagnetic"}, "notes_on_the_results": {"notes": ["HSE06 puts a band edge in another valley, so the masses may differ from these.", "The gap of these bands, 0.70 eV, is well under HSE06's, 1.51, but HSE06 can overstate the gaps of such compounds, so either may be the nearer.", "The magnetic cell is twice as large as the crystal's primitive cell. That folds the bands, so the next band can be the same one, brought from another wavevector.", "The remaining notes are on the crystal's structure and ground state.", "In its magnetic order, a distortion strains the crystal by up to 0.6% and shifts atoms by up to 0.02 Å, which is averaged out in the structure that is given."]}, "run_times": {"this_property": ["r²SCAN+U+rVV10 single point with band energies, 7 runs (20 atoms, 64 k-points, spin-polarised): from 18 s (bands at 1 k-point) to 1.9 min (bands at 320 k-points) on 16 vCPUs (Intel Xeon), summing to 8.5 min.", "BoltzTraP2, band interpolation and Boltzmann transport (20 atoms, 6 bands, 504 irreducible k-points): 6 s on 4 vCPUs (Intel Xeon).", "Together these used 2.3 vCPU-hours."]}}